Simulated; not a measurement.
{"formula": "Ni2Sb3As", "space_group": "Pm", "property": "relaxed structure and formation energy", "method": {"name": "r²SCAN", "program": "dft", "known_error": "On compounds other than oxides and halides in our tests, it missed measured formation enthalpies by 0.06 eV per atom and volumes by 1.6% on average. Its competing phases and elements may have used any of our builds. Put on one zero, their energies agreed within 0.13 meV per atom in nine of ten, but about one magnetic run in fifty ended in another state."}, "notes": ["A learned potential took the relaxation's first steps, and DFT finished it. No distortion of lower symmetry was looked for, except any that an order of spins or orbitals brings, so the crystal may be unstable against one.", "The values with spin–orbit coupling rest on a further run, with no atom moved. All the others leave it out.", "The hull is built from a list of measured and predicted phases of these elements, in the same method. Most of those were relaxed by a learned potential and then loosely by DFT, which in a few left the potential's cell as it was.", "In our tests the cohesive energies of 22 transition metals missed by 0.4 eV per atom on average, and a compound carries its elements' errors in proportion.", "The states at the Fermi level are averaged over about 0.1 eV.", "A label such as Ni1 counts that element's sites, in the structure's order.", "Our list of phases has no other structure of this formula, so none was compared."], "values": {"formation_energy_eV_per_atom": -0.194, "energy_above_hull_meV_per_atom": 21, "cohesive_energy_eV_per_atom": 3.5, "band_gap_eV": 0.0, "states_at_fermi_level_per_eV_per_atom": 0.4, "unenhanced_sommerfeld_coefficient_mJ_per_K2_per_mol_of_atoms": 0.93, "density_g_per_cm3": 7.76, "volume_Å3_per_atom": 19.89, "magnetic_order": "none", "formation_energy_with_spin_orbit_eV_per_atom": -0.191, "band_gap_with_spin_orbit_eV": 0.0, "states_at_fermi_level_with_spin_orbit_per_eV_per_atom": 0.39, "dimensions_of_bonding": 3, "is_polar": true, "nearest_neighbours_Å": {"Ni–As": 2.4, "Ni–Sb": 2.5}, "neighbours": {"Ni1": "2 As at 2.46 Å and 4 Sb (1 at 2.50, 1 at 2.51 and 2 at 2.59 Å)", "Ni2": "1 As at 2.40 Å and 5 Sb (2 at 2.54, 2 at 2.55 and 1 at 2.59 Å)", "Sb1": "3 Ni (1 at 2.51 and 2 at 2.55 Å) and 1 Sb at 2.83 Å", "Sb2": "3 Ni (1 at 2.50 and 2 at 2.54 Å) and 1 Sb at 2.83 Å", "Sb3": "3 Ni at 2.59 Å and 1 As at 2.74 Å [1 more As at 3.31 Å]", "As": "3 Ni (1 at 2.40 and 2 at 2.46 Å) and 1 Sb at 2.74 Å [AsNi₃Sb tetrahedron, angles 102 to 121°]"}, "shortest_distances_of_other_pairs_Å": {"Ni–Ni": 3.81}, "lowest_mixture_of_other_formulas": [{"formula": "NiSb2", "space_group": "Pnnm", "share_of_atoms": 0.75, "formation_energy_eV_per_atom": -0.193, "structure_is_from": "the Materials Project"}, {"formula": "NiAs2", "space_group": "Pnnm", "share_of_atoms": 0.25, "formation_energy_eV_per_atom": -0.28, "structure_is_from": "the Materials Project"}], "energy_above_that_mixture_meV_per_atom": 21}, "structure": {"cell": {"a": 5.061, "b": 3.808, "c": 6.193, "beta": 91.3}, "sites": [["Ni", "1a", 0, 0, 0], ["Ni", "1b", 0.4735, 0.5, 0.4818], ["Sb", "1a", 0.2005, 0, 0.6338], ["Sb", "1a", 0.7571, 0, 0.3466], ["Sb", "1b", 0.6925, 0.5, 0.8636], ["As", "1b", 0.2665, 0.5, 0.129]], "relaxed_in": "r²SCAN", "before_relaxation": {"source": "a calculated one from the Open Quantum Materials Database", "space_group": "Pm", "cell": {"a": 5.094, "b": 3.811, "c": 6.241, "beta": 91.43}, "sites": [["Ni", "1a", 0, 0, 0], ["Ni", "1b", 0.472, 0.5, 0.4812], ["Sb", "1a", 0.1995, 0, 0.6357], ["Sb", "1a", 0.7555, 0, 0.344], ["Sb", "1b", 0.6909, 0.5, 0.862], ["As", "1b", 0.2642, 0.5, 0.1301]]}}, "notes_on_the_results": {"notes": ["The formation energy is relative to ferromagnetic fcc Ni, rhombohedral Sb and black As (not its usual form).", "The relaxed crystal is itself among the listed phases, one from OQMD.", "No lower state came from starting with parallel or opposed spins."]}, "run_times": {"relaxation_and_ground_state": ["The learned potential PET-OMat, first guess at the structure, which DFT may not use (6 atoms): 12 s on 4 vCPUs (Intel Xeon).", "r²SCAN single point, 9 runs (6 atoms): from 10 s (280 k-points, light settings) to 31 s (720 k-points) on 4 vCPUs (AMD EPYC), summing to 2.9 min.", "r²SCAN single point, 4 runs (12 atoms, spin-polarised, light settings): from 9 s (150 k-points) to 23 s (144 k-points) on 16 vCPUs (AMD EPYC), summing to 62 s.", "r²SCAN relaxation, 2 runs (6 atoms): 14 s (320 k-points, 6 steps) and 20 s (720 k-points, 5 steps) on 16 vCPUs (AMD EPYC).", "r²SCAN single point with band energies (6 atoms, 360 k-points, bands at 499 k-points): 13 s on 16 vCPUs (AMD EPYC).", "r²SCAN single point with density of states (6 atoms, 160 k-points, 1,280-point k-mesh for the density of states): 12 s on 16 vCPUs (AMD EPYC).", "r²SCAN+SOC single point with density of states (6 atoms, 160 k-points, 1,280-point k-mesh for the density of states): 40 s on 16 vCPUs (AMD EPYC).", "Together these used 55 vCPU-minutes."]}}